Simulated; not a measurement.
{"material": "amorphous SiO₂/largely crystalline HfO₂ with an oxide layer of 75% Ta and 25% Ca", "family": "dipole layers between amorphous silica and largely crystalline hafnia", "design": {"dopant": "Ca", "codopant": "Ta", "share": 75}, "added_cations_1e14_per_cm2": {"Ca": 1.81, "Ta": 5.44}, "method": "Learned potentials made this structure. NEP89 quenched the two films, and PET-MAD relaxed them, and then, with every mass set to 25 u, melted the middle of the stack at 5000 K, held it at 3200 K for 4.5 ps, cooled it to 1400 K in 9 ps and then to 100 K, and relaxed it. r²SCAN at 500 eV (PAW, Γ point, dipole correction) then relaxed it for up to 12 steps, towards 0.12 eV/Å. Atoms tagged 0 stayed where the potentials put them, and those tagged 2 moved as one body. The undoped stacks' and crystalline oxides' values were calculated beforehand in the DFT code, with the same PAW files. A threshold shift is the vacuum step of a blank, which is the same stack with a layer of HfO₂, less this stack's.", "check_against_measurements": "This method missed its check: for six elements, differences between mean shifts were 0.32 V off, where 0.25 was allowed and predicting no change gives 0.44. That supports a large change's direction, and not its size. The other quantities are unchecked. No measured shift was compared for Ca.", "limits": "There is no silicon channel, gate metal or fixed charge, and the layer was put at the interface by hand. The potentials have no explicit long-range electrostatics. PET-MAD's energies favour large dipoles more than r²SCAN's do, so it probably exaggerates differences between layers. The slab's free faces can set its gap. The melt's height is fixed by an assumed volume for each oxide, which the added thickness mostly repeats.", "note": "This is one small glass. Its step scatters from glass to glass by 0.6 to 1.2 V, depending on the layer, so only the mean of many is a prediction. A state's shares are as the DFT code divides it among the atoms, and another division would give other shares.", "zero_of_the_shifts": "The blank only adds HfO₂ to HfO₂, which should shift nothing, yet its vacuum step lies 0.26 ± 0.05 V from that of the stack with no layer, for an unknown cause. So the zero of these shifts is unsure by about that much, and those from the blank were mostly more negative than the measured ones.", "threshold_shift_of_all_cells_V": {"mean": -0.268, "standard_error": 0.07, "cells": 128, "mean_from_the_stack_with_no_layer": -0.003}, "r2SCAN": {"vacuum_step_hafnia_less_silica_eV": -1.026, "slab_gap_eV": 3.746, "highest_filled_state_shares": {"O": 0.93, "Si": 0.0, "Hf": 0.07, "Ta": 0.0, "Ca": 0.0}, "lowest_empty_state_shares": {"O": 0.35, "Si": 0.0, "Hf": 0.09, "Ta": 0.54, "Ca": 0.01}, "threshold_shift_V": 0.23, "largest_force_left_eV_per_angstrom": 0.673, "dopants": {"Ca": {"effective_coordination_number": 5.81, "oxygen_bond_angstrom": 2.391, "share_of_its_oxygens_on_Si": 0.31, "share_of_its_oxygens_on_Hf": 0.54}, "Ta": {"effective_coordination_number": 4.77, "oxygen_bond_angstrom": 1.93, "share_of_its_oxygens_on_Si": 0.19, "share_of_its_oxygens_on_Hf": 0.62}}, "Si_O_Si_bridges": 43, "oxygens_on_one_Si": 10, "O_O_bonds": 0}, "structure_from_the_learned_potentials": {"cell_angstrom": [10.5, 10.5, 29.0], "elements": "O Si O O Si O O O Si O O O Si Si O O Si O O Si Si Si O O O O O O O Si Si O O Si O Si Si O Si O O O O O O O Si O O Si O Si O Si O Si O O O Si O O O Si O O Si Si O O O O O O Hf O O Hf O Hf O Hf O O Hf O O O O O O Hf O O Hf Hf O O Hf O Hf O O O O O O Hf Hf Hf O Hf O Hf Hf O Hf O O O O Hf O O O Hf Hf O O Hf O O O Hf O O Hf O O O Hf O O O O Ta Ca Ta O Ta Ca O O Ta O O O O O O O Ta O O O O O O Ta", "tags": "1110100111100111100000000110110111001101000010001111101001101001000010112221222212112121221121211111221121111122211211221122122112221211122212211111111111111111111111111", "positions_angstrom": [[5.409, 10.254, 15.256], [9.796, 9.485, 11.825], [5.973, 6.162, 8.991], [5.727, 4.44, 7.144], [1.288, 7.124, 11.95], [9.86, 3.636, 5.745], [4.069, 10.345, 7.483], [4.255, 8.07, 9.702], [0.556, 1.628, 11.664], [6.838, 3.766, 9.432], [2.44, 6.788, 13.055], [3.89, 1.062, 5.141], [5.192, 7.603, 5.929], [6.177, 0.765, 11.709], [1.072, 4.653, 9.896], [3.261, 5.723, 8.922], [1.671, 5.991, 9.118], [2.062, 2.992, 5.493], [9.553, 6.292, 5.903], [6.739, 4.906, 8.302], [4.602, 10.347, 5.938], [10.162, 10.208, 6.371], [0.714, 2.523, 7.681], [4.682, 3.587, 5.057], [3.867, 2.398, 7.399], [7.656, 7.806, 10.394], [2.092, 1.384, 12.138], [0.279, 1.008, 5.573], [8.736, 2.059, 8.845], [8.476, 8.62, 9.25], [3.622, 2.554, 5.78], [0.527, 8.508, 12.245], [3.368, 1.088, 9.781], [4.656, 8.746, 11.084], [6.201, 0.14, 6.106], [4.479, 6.776, 8.772], [4.536, 9.995, 16.593], [0.606, 1.469, 10.07], [4.22, 1.172, 8.425], [3.396, 9.648, 11.612], [7.399, 4.626, 5.169], [4.439, 8.884, 5.231], [8.222, 4.952, 7.616], [5.248, 6.187, 5.134], [5.84, 1.439, 8.766], [1.017, 6.368, 7.61], [5.783, 4.693, 5.552], [9.318, 7.638, 8.238], [2.336, 3.193, 14.936], [0.963, 4.45, 11.521], [0.751, 8.869, 16.173], [3.356, 0.762, 11.37], [10.122, 0.505, 12.312], [8.778, 4.847, 6.069], [5.842, 9.879, 10.923], [7.301, 9.563, 6.608], [8.658, 9.953, 5.83], [0.076, 3.153, 11.959], [8.538, 8.999, 12.707], [10.303, 7.266, 6.994], [7.218, 1.668, 10.908], [10.142, 0.188, 7.925], [4.367, 7.405, 7.299], [7.183, 2.19, 9.377], [7.586, 9.566, 8.211], [0.325, 8.695, 6.34], [10.347, 1.604, 8.692], [0.586, 2.57, 6.065], [0.243, 5.812, 12.125], [6.732, 8.081, 6.206], [9.49, 9.489, 10.229], [1.587, 7.119, 10.327], [8.728, 9.472, 21.929], [5.228, 6.749, 22.128], [1.729, 8.223, 23.514], [0.127, 8.15, 20.221], [3.47, 1.827, 23.938], [10.475, 0.387, 22.408], [5.221, 4.22, 21.931], [10.475, 5.636, 22.415], [4.555, 4.332, 14.519], [5.23, 8.222, 23.518], [4.57, 5.086, 18.274], [1.925, 7.005, 18.48], [6.976, 0.385, 22.415], [3.326, 0.068, 20.254], [6.974, 1.825, 23.943], [7.321, 2.974, 19.799], [10.478, 9.518, 23.881], [1.726, 6.748, 22.126], [6.927, 2.09, 15.14], [8.779, 4.618, 19.803], [1.725, 1.499, 22.122], [9.542, 3.53, 15.43], [8.722, 2.972, 23.519], [1.922, 8.817, 19.844], [3.512, 8.743, 16.521], [3.693, 0.907, 16.791], [7.313, 9.923, 14.598], [8.693, 6.937, 18.853], [1.723, 2.971, 23.515], [6.981, 9.518, 23.891], [9.157, 7.032, 15.909], [8.53, 1.785, 17.498], [3.478, 7.079, 23.938], [6.66, 8.215, 19.884], [4.942, 1.56, 19.173], [5.271, 6.72, 19.467], [5.433, 3.455, 19.408], [5.254, 5.182, 16.358], [10.475, 1.824, 23.939], [3.476, 5.636, 22.413], [8.727, 6.749, 22.127], [8.767, 1.466, 19.509], [1.868, 4.918, 19.526], [8.725, 1.502, 22.126], [5.393, 9.887, 19.765], [3.532, 5.691, 20.358], [3.48, 9.521, 23.889], [10.479, 7.076, 23.942], [8.593, 4.604, 17.757], [8.814, 8.781, 19.94], [5.233, 9.469, 21.933], [5.226, 1.498, 22.129], [6.722, 5.41, 20.189], [8.729, 8.222, 23.516], [6.975, 5.634, 22.416], [0.079, 5.446, 20.302], [3.99, 8.254, 19.675], [3.475, 0.385, 22.412], [6.966, 4.267, 23.892], [1.732, 9.47, 21.928], [1.271, 4.428, 17.573], [5.222, 2.973, 23.517], [7.22, 0.214, 20.276], [10.125, 0.266, 20.356], [2.931, 1.273, 18.658], [8.717, 4.221, 21.934], [6.98, 7.075, 23.943], [1.723, 4.22, 21.932], [2.105, 7.431, 16.591], [10.468, 4.267, 23.889], [3.471, 4.27, 23.889], [2.808, 3.116, 19.318], [9.078, 10.365, 15.487], [7.161, 7.561, 12.314], [4.685, 1.966, 14.673], [8.078, 6.37, 17.18], [6.016, 3.421, 17.316], [0.843, 3.458, 16.08], [9.301, 5.542, 14.194], [4.69, 1.438, 12.059], [0.755, 1.62, 16.716], [2.787, 5.05, 14.113], [3.443, 6.141, 15.73], [1.068, 5.328, 15.011], [6.17, 6.799, 17.391], [1.539, 10.174, 18.404], [9.941, 3.027, 19.622], [6.844, 0.531, 13.108], [5.248, 7.587, 12.024], [7.772, 3.081, 16.382], [9.15, 9.826, 18.209], [7.213, 5.048, 15.704], [6.835, 8.079, 14.17], [5.549, 9.752, 17.807], [7.785, 5.933, 12.607], [2.364, 4.297, 12.34], [10.352, 10.337, 16.848]]}, "structure_after_r2SCAN": {"cell_angstrom": [10.5, 10.5, 29.0], "elements": "O Si O O Si O O O Si O O O Si Si O O Si O O Si Si Si O O O O O O O Si Si O O Si O Si Si O Si O O O O O O O Si O O Si O Si O Si O Si O O O Si O O O Si O O Si Si O O O O O O Hf O O Hf O Hf O Hf O O Hf O O O O O O Hf O O Hf Hf O O Hf O Hf O O O O O O Hf Hf Hf O Hf O Hf Hf O Hf O O O O Hf O O O Hf Hf O O Hf O O O Hf O O Hf O O O Hf O O O O Ta Ca Ta O Ta Ca O O Ta O O O O O O O Ta O O O O O O Ta", "tags": "1110100111100111100000000110110111001101000010001111101001101001000010112221222212112121221121211111221121111122211211221122122112221211122212211111111111111111111111111", "positions_angstrom": [[4.945, 10.261, 14.829], [9.934, 9.423, 11.776], [5.984, 6.18, 8.968], [5.727, 4.44, 7.144], [1.342, 7.141, 11.787], [9.86, 3.636, 5.745], [4.069, 10.345, 7.483], [4.179, 7.974, 9.771], [0.546, 1.622, 11.646], [6.853, 3.79, 9.449], [2.49, 6.769, 12.872], [3.89, 1.062, 5.141], [5.192, 7.603, 5.929], [6.149, 0.667, 11.593], [1.008, 4.615, 9.748], [3.29, 5.668, 8.865], [1.7, 5.935, 9.035], [2.062, 2.992, 5.493], [9.553, 6.292, 5.903], [6.739, 4.906, 8.302], [4.602, 10.347, 5.938], [10.162, 10.208, 6.371], [0.714, 2.523, 7.681], [4.682, 3.587, 5.057], [3.867, 2.398, 7.399], [7.565, 7.929, 10.4], [2.092, 1.44, 12.139], [0.279, 1.008, 5.573], [8.743, 2.062, 8.878], [8.47, 8.629, 9.256], [3.622, 2.554, 5.78], [0.818, 8.622, 12.06], [3.395, 1.197, 9.8], [4.607, 8.835, 11.03], [6.201, 0.14, 6.106], [4.479, 6.776, 8.772], [4.052, 9.875, 16.142], [0.629, 1.447, 10.055], [4.22, 1.172, 8.425], [3.323, 9.693, 11.557], [7.399, 4.626, 5.169], [4.439, 8.884, 5.231], [8.222, 4.952, 7.616], [5.248, 6.187, 5.134], [5.854, 1.492, 8.709], [1.017, 6.368, 7.61], [5.783, 4.693, 5.552], [9.318, 7.638, 8.238], [2.17, 3.227, 14.735], [0.899, 4.447, 11.362], [0.465, 8.908, 15.778], [3.363, 0.802, 11.376], [10.13, 0.472, 12.284], [8.778, 4.847, 6.069], [5.626, 10.029, 10.547], [7.301, 9.563, 6.608], [8.658, 9.953, 5.83], [0.024, 3.16, 11.881], [8.922, 8.565, 12.665], [10.303, 7.266, 6.994], [7.164, 1.697, 10.926], [10.142, 0.188, 7.925], [4.367, 7.405, 7.299], [7.177, 2.21, 9.384], [7.586, 9.566, 8.211], [0.325, 8.695, 6.34], [10.347, 1.604, 8.692], [0.586, 2.57, 6.065], [0.235, 5.855, 11.956], [6.732, 8.081, 6.206], [9.525, 9.477, 10.202], [1.602, 7.088, 10.185], [8.374, 9.543, 21.503], [4.874, 6.82, 21.702], [1.375, 8.294, 23.088], [-0.208, 8.197, 19.835], [3.116, 1.899, 23.512], [10.121, 0.458, 21.982], [4.867, 4.291, 21.505], [10.121, 5.707, 21.989], [4.455, 4.371, 14.19], [4.876, 8.294, 23.092], [4.433, 5.06, 17.957], [1.549, 7.01, 18.079], [6.622, 0.456, 21.989], [2.979, 0.114, 19.824], [6.62, 1.896, 23.517], [6.904, 3.075, 19.44], [10.124, 9.59, 23.455], [1.372, 6.82, 21.7], [6.751, 1.883, 14.714], [8.412, 4.74, 19.417], [1.371, 1.57, 21.696], [9.332, 3.508, 15.111], [8.368, 3.043, 23.093], [1.613, 8.796, 19.449], [3.059, 8.621, 16.042], [3.247, 0.81, 16.395], [6.991, 10.095, 14.672], [8.38, 6.891, 18.482], [1.368, 3.042, 23.089], [6.627, 9.59, 23.465], [9.372, 6.772, 15.726], [8.136, 1.845, 17.164], [3.124, 7.15, 23.512], [6.351, 8.308, 19.435], [4.575, 1.569, 18.674], [5.011, 6.784, 19.066], [5.003, 3.446, 19.112], [5.066, 5.246, 16.042], [10.12, 1.895, 23.513], [3.122, 5.707, 21.987], [8.373, 6.821, 21.701], [8.378, 1.597, 19.175], [1.503, 4.941, 19.204], [8.371, 1.573, 21.7], [5.039, 9.948, 19.3], [3.187, 5.744, 19.932], [3.126, 9.592, 23.463], [10.125, 7.148, 23.516], [8.191, 4.585, 17.397], [8.498, 8.832, 19.524], [4.879, 9.541, 21.507], [4.872, 1.569, 21.703], [6.436, 5.549, 19.872], [8.375, 8.294, 23.09], [6.621, 5.706, 21.99], [-0.283, 5.532, 19.914], [3.679, 8.28, 19.283], [3.121, 0.456, 21.986], [6.612, 4.338, 23.466], [1.378, 9.541, 21.502], [0.89, 4.493, 17.281], [4.868, 3.044, 23.091], [6.832, 0.302, 19.858], [9.722, 0.321, 19.904], [2.53, 1.308, 18.229], [8.362, 4.293, 21.508], [6.626, 7.146, 23.517], [1.368, 4.291, 21.506], [1.591, 7.255, 16.151], [10.114, 4.338, 23.462], [3.117, 4.341, 23.463], [2.536, 3.165, 18.941], [8.898, 10.578, 15.172], [7.2, 7.705, 12.378], [4.341, 2.038, 14.598], [7.91, 6.373, 16.748], [5.668, 3.345, 16.742], [0.604, 3.47, 15.805], [9.216, 5.508, 13.84], [4.726, 1.366, 12.148], [0.559, 1.699, 16.562], [2.712, 5.048, 13.874], [3.229, 6.068, 15.553], [0.938, 5.39, 14.748], [5.974, 6.83, 17.013], [1.188, 10.164, 18.054], [9.574, 3.117, 19.273], [6.948, -0.141, 12.731], [5.283, 7.91, 12.134], [7.464, 3.075, 15.939], [8.814, 9.722, 17.728], [7.04, 5.067, 15.316], [6.997, 8.16, 14.333], [5.136, 9.698, 17.331], [7.53, 5.964, 12.512], [2.324, 4.285, 12.104], [10.136, 10.34, 16.539]]}, "run_times": ["melt and quench of 2 cells with the learned potential PET-MAD, 64 runs (169 atoms): 2,121 to 4,996 s each on 4 vCPUs (AMD EPYC, Intel Xeon).", "r²SCAN relaxation, 128 runs (169 atoms): 104 to 1,045 s each on 16 vCPUs (AMD EPYC, Intel Xeon).", "HSE06 single point, 4 runs (169 atoms): 406 to 755 s each on 16 vCPUs (AMD EPYC)."]}